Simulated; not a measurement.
{"formula": "BaSr3Te4", "space_group": "Pm-3m", "property": "relaxed structure and formation energy", "method": {"name": "r²SCAN+rVV10", "program": "dft", "known_error": "On compounds with a large volume per atom in our tests, it missed measured formation enthalpies by 0.06 eV per atom and volumes by 1.7% on average. Its competing phases and elements may have used any of our builds. Put on one zero, their energies agreed within 0.13 meV per atom in nine of ten, but about one magnetic run in fifty ended in another state."}, "notes": ["A learned potential took the relaxation's first steps, and DFT finished it. No distortion of lower symmetry was looked for, except any that an order of spins or orbitals brings, so the crystal may be unstable against one.", "The values with spin–orbit coupling rest on a further run, with no atom moved. All the others leave it out.", "The hull is built from a list of measured and predicted phases of these elements, in the same method. Most of those were relaxed by a learned potential and then loosely by DFT, which in a few left the potential's cell as it was.", "A label such as Te1 counts that element's sites, in the structure's order.", "The formation energy is relative to bcc Ba, fcc Sr (ferromagnetic in r²SCAN+rVV10, unlike the real metal; the moments lower that metal by about 8 meV per Sr atom) and trigonal Te.", "Our list of phases has no other structure of this formula, so none was compared.", "The gap in r²SCAN+rVV10 is typically 20 to 30% too narrow, by our tests.", "With spin–orbit coupling a gap in r²SCAN+rVV10 is usually too narrow, so it needn't be nearer the real one than the gap without."], "structure": {"cell": {"a": 6.766}, "sites": [["Ba", "1a", 0, 0, 0], ["Sr", "3c", 0, 0.5, 0.5], ["Te", "1b", 0.5, 0.5, 0.5], ["Te", "3d", 0.5, 0, 0]], "relaxed_in": "r²SCAN+rVV10", "before_relaxation": {"source": "a calculated one from the Alexandria database", "space_group": "Pm-3m", "cell": {"a": 6.824}, "sites": [["Ba", "1a", 0, 0, 0], ["Sr", "3c", 0, 0.5, 0.5], ["Te", "1b", 0.5, 0.5, 0.5], ["Te", "3d", 0.5, 0, 0]]}}, "values": {"formation_energy_eV_per_atom": -2.039, "energy_above_hull_meV_per_atom": 20, "cohesive_energy_eV_per_atom": 4.3, "band_gap_eV": 2.02, "gap_is_direct": true, "least_direct_gap_eV": 2.02, "density_g_per_cm3": 4.88, "volume_Å3_per_atom": 38.71, "magnetic_order": "none", "formation_energy_with_spin_orbit_eV_per_atom": -2.031, "band_gap_with_spin_orbit_eV": 1.75, "least_direct_gap_with_spin_orbit_eV": 1.75, "dimensions_of_bonding": 3, "is_polar": false, "nearest_neighbours_Å": {"Ba–Te": 3.38, "Sr–Te": 3.38}, "neighbours": {"Ba": "6 Te at 3.38 Å [BaTe₆ octahedron]", "Sr": "6 Te at 3.38 Å [SrTe₆ octahedron]", "Te1": "6 Sr at 3.38 Å", "Te2": "2 Ba at 3.38 Å and 4 Sr at 3.38 Å"}, "lowest_mixture_of_other_formulas": [{"formula": "SrTe", "space_group": "Fm-3m", "share_of_atoms": 0.75, "formation_energy_eV_per_atom": -2.04, "structure_is_from": "the Materials Project"}, {"formula": "BaTe", "space_group": "Fm-3m", "share_of_atoms": 0.25, "formation_energy_eV_per_atom": -2.114, "structure_is_from": "the Materials Project"}], "energy_above_that_mixture_meV_per_atom": 20}, "notes_on_the_results": {"notes": ["Through its 6 Te, Ba shares edges with 12 Sr, and corners with 6 Ba (Ba–Te–Ba 180°). Through its 6 Te, Sr shares edges with 4 Ba and 8 Sr, and corners with 6 Sr (Sr–Te–Sr 180°).", "The relaxed crystal is itself among the listed phases, one from Alexandria.", "No moments survive from a start with parallel spins.", "The band gap is direct, at Γ."]}, "run_times": {"relaxation_and_ground_state": ["The learned potential PET-MAD, first guess at the structure, which DFT may not use (8 atoms): 12 s on 4 vCPUs (AMD EPYC).", "r²SCAN+rVV10 single point, 2 runs (8 atoms): 7 s (3×3×3 k-mesh) and 12 s (32 k-points, spin-polarised) on 4 vCPUs (AMD EPYC).", "r²SCAN+rVV10 relaxation, 2 runs (8 atoms): 12 s (32 k-points, 4 steps) and 17 s (128 k-points, 3 steps) on 4 vCPUs (AMD EPYC).", "r²SCAN+rVV10 single point with band energies, 2 runs (8 atoms, 32 k-points): 6 s (bands at 2 k-points) and 10 s (bands at 19 k-points) on 4 vCPUs (AMD EPYC).", "r²SCAN+rVV10+SOC single point with band energies (8 atoms, 3×3×3 k-mesh, bands at 6 k-points): 19 s on 4 vCPUs (AMD EPYC).", "r²SCAN+rVV10+SOC single point with band energies (8 atoms, 3×3×3 k-mesh, with a search for the band edges over many further k-points): 8 s on 16 vCPUs (AMD EPYC).", "Together these used 8.5 vCPU-minutes."]}}